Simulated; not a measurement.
{"formula": "Nb3RhN", "space_group": "Cmcm", "property": "Bader charges", "method": {"name": "r²SCAN, with Bader's analysis of the density", "program": "our DFT code", "known_error": "In our tests on over 100 crystals, our DFT code's and VASP's mean charges of an element differed by 0.01 e in the median, and by about 0.3 e at most, in perchlorates, where our DFT code's match a calculation with all the electrons."}, "notes": ["Sites are numbered by element in the order of the structure's list, and are given only where an element's atoms differ by 0.05 e or more.", "A Bader charge is not an oxidation state: in a salt it's usually smaller, and in an alloy it also counts how the atoms share the space.", "Our own script averages the atoms' charges, and gives any maximum of the density on a bond between two like atoms of a non-metal or metalloid to those atoms.", "Electrons between the atoms, as in an electride, count as an atom's unless the density has a maximum there."], "values": {"mean_charges_e": {"Nb": 1.14, "Rh": -1.61, "N": -1.8}, "charges_of_unlike_sites_e": {"Nb1": 0.98, "Nb2": 1.22}, "mean_basin_volumes_Å3": {"Nb": 14.2, "Rh": 20.6, "N": 10.0}}, "structure": {"cell": {"a": 3.105, "b": 10.936, "c": 8.601}, "sites": [["Nb", "4c", 0, 0.0407, 0.25], ["Nb", "8f", 0, 0.3702, 0.0476], ["Rh", "4c", 0, 0.7468, 0.25], ["N", "4a", 0, 0, 0]], "relaxed_in": "r²SCAN", "starting_structure": "a calculated one from the Alexandria database"}, "ground_state": {"method": "r²SCAN", "program": "our DFT code", "energy_above_hull_meV_per_atom": 74, "magnetic_order": "none"}, "run_times": {"this_property": ["Our DFT code, r²SCAN single point with Bader charges (10 atoms, 648 k-points): 33 s on 4 vCPUs (AMD EPYC)."]}}